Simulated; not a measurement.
{"material": "amorphous Mg₀.₆P₀.₄O₁.₆ on monolayer WS₂", "family": "amorphous insulators on monolayer channels", "design": {"channel": "WS2", "host": "Mg", "guest": "P", "share": 0.4, "nitrogen": 0}, "what": "one cell of amorphous Mg₀.₆P₀.₄O₁.₆", "formula": "Mg27O72P18", "method": "Quenched from the melt with the learned potential PET-MAD, which also gave the vibrations, and relaxed with its cell in r²SCAN (our DFT code). The gap with vibrations is from one snapshot, so its difference from the gap at rest is noisy. A gap is at Γ. It passes over one filled level for every 20 anions, and up to as many empty ones that are spread over fewer than ten atoms. The optical permittivity is from r²SCAN in VASP.", "check_against_measurements": {"summary": "This method failed its check, against 20 barriers for holes by photoemission on MoS₂ and WS₂ of one or more layers. A change of insulator was 1.31 eV off (root mean square), where 0.5 was allowed and predicting no change gives 1.28. The values were 1.0 eV off, and the worst, one each of TiO₂ and ZnO, 2.5 eV. Three changes of channel on silica were 0.95 eV off, against 0.57. Six conduction edges by internal photoemission were from 0.4 eV too low to 1.4 eV too high. These figures are from before hydrogen was tethered to the anions in the melt. The channel's gap, which the barrier for electrons subtracts, is unchecked, as are the density, the permittivity and the bonds.", "properties": {}}, "caveats": ["By our own rule, a cell is partly crystallised if its cations' strongest Bragg peak is over half a perfect crystal's. Glassy ones have 0.15 to 0.4 of it, and some lie between.", "The hybrid's gaps of these glasses can miss those of real films by about 2 eV either way. Silica's is 9.9 eV against a measured 8.9 (Afanas'ev and Stesmans, 2000)."], "quench_ps": 13.8, "partly_crystallised": false, "density_g_cm3": 2.408, "optical_permittivity_zz": 2.212, "gap_ev": {"r2scan": 5.239, "hse06": 6.346, "dielectric_dependent_pbe0": 9.164, "dielectric_dependent_pbe0_with_vibrations": 8.761}, "cations": {"Mg": {"anions_around": 4.63, "median_bond_angstrom": 2.012}, "P": {"anions_around": 4.0, "median_bond_angstrom": 1.542}}, "largest_force_left_ev_angstrom": 0.05, "structure_from_learned_potential": {"lattice_angstrom": [[11.827, 0.0, 0.0], [0.0, 11.827, 0.0], [0.0, 0.0, 11.827]], "sites_fractional": [["O", 0.5149, 0.6697, 0.0844], ["Mg", 0.3267, 0.9665, 0.6852], ["O", 0.1703, 0.565, 0.2863], ["O", 0.9493, 0.8663, 0.3379], ["Mg", 0.9306, 0.036, 0.3763], ["O", 0.0816, 0.5652, 0.0866], ["P", 0.1543, 0.4438, 0.7685], ["P", 0.9693, 0.0561, 0.8633], ["P", 0.8153, 0.3966, 0.0401], ["O", 0.1731, 0.3186, 0.0104], ["O", 0.358, 0.6292, 0.5141], ["Mg", 0.6624, 0.7843, 0.5949], ["O", 0.8726, 0.2929, 0.5699], ["P", 0.0656, 0.5886, 0.2145], ["O", 0.1174, 0.5194, 0.8683], ["O", 0.0952, 0.918, 0.1857], ["Mg", 0.3418, 0.615, 0.335], ["Mg", 0.1634, 0.3924, 0.3606], ["O", 0.3146, 0.9462, 0.0401], ["P", 0.4151, 0.3615, 0.4349], ["O", 0.8661, 0.0379, 0.2113], ["O", 0.0424, 0.1817, 0.0935], ["O", 0.0377, 0.7213, 0.2103], ["O", 0.0925, 0.0995, 0.8618], ["O", 0.7151, 0.596, 0.7337], ["P", 0.7733, 0.6931, 0.8135], ["O", 0.6976, 0.3811, 0.7338], ["O", 0.6726, 0.6643, 0.4781], ["P", 0.6341, 0.4881, 0.7624], ["O", 0.1185, 0.482, 0.6523], ["O", 0.6881, 0.9535, 0.5972], ["P", 0.8912, 0.3121, 0.4435], ["O", 0.5515, 0.0069, 0.4452], ["O", 0.341, 0.9838, 0.2978], ["O", 0.6049, 0.9877, 0.2123], ["O", 0.2496, 0.1747, 0.1475], ["O", 0.0852, 0.3271, 0.7808], ["Mg", 0.0252, 0.2731, 0.9332], ["P", 0.3899, 0.7539, 0.5359], ["O", 0.6605, 0.1927, 0.2398], ["O", 0.3047, 0.8961, 0.8335], ["P", 0.6647, 0.0339, 0.496], ["Mg", 0.7464, 0.1764, 0.9326], ["Mg", 0.5727, 0.0231, 0.8945], ["O", 0.7166, 0.6125, 0.2737], ["Mg", 0.2661, 0.8861, 0.1907], ["Mg", 0.7522, 0.9259, 0.2691], ["P", 0.3884, 0.6703, 0.0824], ["O", 0.766, 0.7952, 0.731], ["O", 0.3382, 0.5545, 0.0647], ["O", 0.5935, 0.5009, 0.8818], ["O", 0.3066, 0.1507, 0.7494], ["Mg", 0.2077, 0.4828, 0.0083], ["O", 0.4498, 0.2502, 0.3747], ["O", 0.4771, 0.0363, 0.7308], ["Mg", 0.4955, 0.9115, 0.3242], ["Mg", 0.6648, 0.2232, 0.6904], ["O", 0.639, 0.8038, 0.3202], ["O", 0.7277, 0.3266, 0.9812], ["O", 0.0848, 0.0459, 0.4337], ["O", 0.5351, 0.4148, 0.4521], ["Mg", 0.2638, 0.9193, 0.4353], ["Mg", 0.9762, 0.5642, 0.9467], ["O", 0.9475, 0.9729, 0.9586], ["Mg", 0.0262, 0.3498, 0.6074], ["Mg", 0.6255, 0.275, 0.3953], ["O", 0.9631, 0.5334, 0.2616], ["O", 0.2166, 0.2105, 0.3991], ["O", 0.7773, 0.5186, 0.0656], ["O", 0.3998, 0.8077, 0.417], ["P", 0.1667, 0.13, 0.488], ["O", 0.4468, 0.1421, 0.9084], ["P", 0.6367, 0.676, 0.3501], ["O", 0.0051, 0.3791, 0.4389], ["Mg", 0.99, 0.0209, 0.1085], ["Mg", 0.6383, 0.597, 0.0095], ["O", 0.1631, 0.8156, 0.3515], ["O", 0.2579, 0.0525, 0.544], ["O", 0.6469, 0.1008, 0.0422], ["O", 0.6929, 0.0935, 0.8031], ["O", 0.7864, 0.3705, 0.3873], ["Mg", 0.3446, 0.1481, 0.293], ["O", 0.934, 0.0109, 0.7486], ["Mg", 0.358, 0.1087, 0.0425], ["Mg", 0.8299, 0.1969, 0.2259], ["O", 0.9051, 0.2023, 0.3744], ["Mg", 0.5296, 0.5707, 0.5216], ["O", 0.8917, 0.6545, 0.8407], ["Mg", 0.8115, 0.4843, 0.2576], ["O", 0.3576, 0.3462, 0.5484], ["O", 0.9262, 0.4055, 0.97], ["O", 0.3382, 0.7281, 0.189], ["O", 0.5017, 0.752, 0.6015], ["Mg", 0.1538, 0.1803, 0.7377], ["O", 0.4962, 0.2506, 0.7323], ["O", 0.3362, 0.4351, 0.3602], ["P", 0.0582, 0.8337, 0.28], ["O", 0.111, 0.202, 0.5826], ["O", 0.4713, 0.1416, 0.1576], ["O", 0.8424, 0.3454, 0.1576], ["O", 0.3009, 0.8299, 0.5925], ["P", 0.5957, 0.1072, 0.1629], ["O", 0.9032, 0.1685, 0.8919], ["O", 0.5338, 0.5034, 0.6785], ["Mg", 0.4094, 0.3912, 0.6942], ["O", 0.1275, 0.3368, 0.2146], ["O", 0.6656, 0.1618, 0.5308], ["Mg", 0.7792, 0.9673, 0.7334], ["O", 0.517, 0.6256, 0.3476], ["O", 0.2793, 0.4197, 0.7874], ["O", 0.7019, 0.7151, 0.9158], ["P", 0.3662, 0.8742, 0.9418], ["O", 0.3422, 0.7456, 0.9775], ["P", 0.4312, 0.1479, 0.7782], ["P", 0.1482, 0.253, 0.1227], ["O", 0.4926, 0.8917, 0.9405], ["O", 0.7646, 0.0112, 0.4148]]}, "structure_after_r2scan": {"lattice_angstrom": [[11.705, -0.049, 0.079], [-0.049, 11.605, -0.008], [0.079, -0.008, 12.009]], "sites_fractional": [["O", 0.5172, 0.6729, 0.0765], ["Mg", 0.3244, 0.9648, 0.6862], ["O", 0.1776, 0.5698, 0.2857], ["O", 0.9379, 0.8648, 0.3368], ["Mg", 0.9214, 0.0385, 0.3712], ["O", 0.077, 0.5651, 0.0943], ["P", 0.1453, 0.4464, 0.774], ["P", 0.978, 0.0441, 0.8797], ["P", 0.8188, 0.4064, 0.041], ["O", 0.1756, 0.314, 0.0152], ["O", 0.3626, 0.618, 0.5218], ["Mg", 0.6777, 0.7813, 0.5828], ["O", 0.8695, 0.2781, 0.568], ["P", 0.07, 0.594, 0.2199], ["O", 0.1158, 0.5214, 0.8763], ["O", 0.1007, 0.9296, 0.2077], ["Mg", 0.3448, 0.6162, 0.3367], ["Mg", 0.1632, 0.3901, 0.3651], ["O", 0.3117, 0.9513, 0.0362], ["P", 0.4139, 0.3568, 0.4353], ["O", 0.8638, 0.0379, 0.2069], ["O", 0.0352, 0.1856, 0.1071], ["O", 0.048, 0.7297, 0.2109], ["O", 0.0951, 0.108, 0.8706], ["O", 0.7182, 0.5987, 0.725], ["P", 0.7813, 0.697, 0.802], ["O", 0.7035, 0.3802, 0.735], ["O", 0.6855, 0.6591, 0.4638], ["P", 0.6371, 0.4892, 0.7585], ["O", 0.1062, 0.4891, 0.6622], ["O", 0.6956, 0.9553, 0.5923], ["P", 0.8881, 0.3097, 0.4454], ["O", 0.5445, 0.9928, 0.4514], ["O", 0.3408, 0.9791, 0.3011], ["O", 0.5994, 0.9891, 0.2089], ["O", 0.2446, 0.1695, 0.1522], ["O", 0.0733, 0.3282, 0.7863], ["Mg", 0.0266, 0.2633, 0.9395], ["P", 0.3958, 0.7456, 0.5349], ["O", 0.6616, 0.1964, 0.2304], ["O", 0.2995, 0.8941, 0.8338], ["P", 0.6594, 0.031, 0.4924], ["Mg", 0.7423, 0.1851, 0.9279], ["Mg", 0.5732, 0.0232, 0.8888], ["O", 0.7154, 0.6088, 0.2584], ["Mg", 0.2682, 0.8922, 0.186], ["Mg", 0.7486, 0.9255, 0.2612], ["P", 0.3894, 0.6721, 0.0814], ["O", 0.7803, 0.797, 0.7166], ["O", 0.3373, 0.5536, 0.0694], ["O", 0.5953, 0.5066, 0.8758], ["O", 0.3052, 0.143, 0.7442], ["Mg", 0.2025, 0.4838, 0.0148], ["O", 0.4478, 0.2444, 0.3736], ["O", 0.4802, 0.0341, 0.7306], ["Mg", 0.4938, 0.9053, 0.3219], ["Mg", 0.6637, 0.2243, 0.6818], ["O", 0.6377, 0.801, 0.3124], ["O", 0.7266, 0.3335, 0.9901], ["O", 0.064, 0.0522, 0.4482], ["O", 0.5357, 0.4095, 0.4528], ["Mg", 0.2671, 0.9118, 0.4386], ["Mg", 0.9672, 0.5678, 0.9531], ["O", 0.9805, 0.9514, 0.968], ["Mg", 0.0182, 0.3519, 0.6127], ["Mg", 0.6249, 0.2719, 0.3887], ["O", 0.9681, 0.5441, 0.2777], ["O", 0.2092, 0.2068, 0.4001], ["O", 0.7952, 0.5369, 0.0395], ["O", 0.3944, 0.7926, 0.4132], ["P", 0.1581, 0.1293, 0.4927], ["O", 0.4444, 0.1458, 0.9028], ["P", 0.64, 0.6712, 0.3413], ["O", 0.0025, 0.3797, 0.4451], ["Mg", 0.9947, 0.0168, 0.1145], ["Mg", 0.6444, 0.6077, 0.9977], ["O", 0.1485, 0.8139, 0.3746], ["O", 0.2487, 0.0463, 0.542], ["O", 0.6434, 0.1006, 0.0367], ["O", 0.6959, 0.0994, 0.7976], ["O", 0.7826, 0.3752, 0.3994], ["Mg", 0.3398, 0.1456, 0.2928], ["O", 0.94, 0.0039, 0.766], ["Mg", 0.3553, 0.1184, 0.0384], ["Mg", 0.8357, 0.2025, 0.2117], ["O", 0.8996, 0.2078, 0.3641], ["Mg", 0.5387, 0.567, 0.5188], ["O", 0.8972, 0.6525, 0.8315], ["Mg", 0.8186, 0.4874, 0.2784], ["O", 0.3543, 0.3401, 0.5468], ["O", 0.9333, 0.3971, 0.9761], ["O", 0.3439, 0.7345, 0.1874], ["O", 0.5146, 0.7465, 0.5873], ["Mg", 0.1531, 0.1858, 0.7415], ["O", 0.4936, 0.2531, 0.7272], ["O", 0.3365, 0.4326, 0.3624], ["P", 0.0558, 0.8372, 0.2924], ["O", 0.1136, 0.2079, 0.5888], ["O", 0.4679, 0.1462, 0.1532], ["O", 0.8353, 0.3662, 0.1629], ["O", 0.3121, 0.8263, 0.5945], ["P", 0.5931, 0.1097, 0.1568], ["O", 0.9006, 0.1458, 0.9237], ["O", 0.5379, 0.5, 0.6746], ["Mg", 0.4036, 0.3945, 0.6884], ["O", 0.1322, 0.3436, 0.2167], ["O", 0.6569, 0.1614, 0.5242], ["Mg", 0.7858, 0.9726, 0.727], ["O", 0.52, 0.6178, 0.347], ["O", 0.2712, 0.4153, 0.7824], ["O", 0.7071, 0.7273, 0.9007], ["P", 0.362, 0.8748, 0.9398], ["O", 0.3368, 0.7449, 0.9789], ["P", 0.4305, 0.1475, 0.7746], ["P", 0.1468, 0.2539, 0.1289], ["O", 0.4899, 0.8912, 0.9359], ["O", 0.755, 0.0125, 0.4051]]}, "run_times": ["r²SCAN and HSE06 on the channel in our DFT code, 2 runs (3 to 12 atoms): 22 to 28 s each on 16 vCPUs (AMD EPYC, Intel Xeon).", "melt, quench and vibrations of the glass with PET-MAD, 6 runs (117 atoms): 2,552 to 2,746 s each on 4 vCPUs (AMD EPYC).", "r²SCAN relaxation of the glass in our DFT code, 6 runs (117 atoms): 123 to 1,277 s each on 16 vCPUs (AMD EPYC, Intel Xeon).", "levels of the glass in our DFT code, once with HSE06 and twice with dielectric-dependent PBE0, 6 runs (117 atoms): 252 to 378 s each on 16 vCPUs (AMD EPYC, Intel Xeon).", "melt and quench of the film with PET-MAD, 16 runs (142 atoms): 2,325 to 3,486 s each on 4 vCPUs (AMD EPYC).", "relaxation of the sheet on the film with PET-MAD and D3, 16 runs (178 atoms): 477 to 823 s each on 4 vCPUs (AMD EPYC, Intel Xeon).", "r²SCAN+rVV10 relaxation of the stack in our DFT code, 16 runs (178 atoms): 69 to 253 s each on 16 vCPUs (AMD EPYC, Intel Xeon)."]}